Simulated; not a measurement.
{"formula": "MnZrF6", "space_group": "Fm-3m", "property": "effective masses", "method": {"name": "r²SCAN+U without spin–orbit coupling or phonons, as the bare bands' conductivity masses, averaged over each edge's carriers at 300 K", "program": "The DFT code and BoltzTraP2 26.3.1"}, "notes": ["The distance to the next band is the least at one k-point, among the states within 0.1 eV of the edge.", "The masses are averaged over magnetic domains.", "The moments are held in their order, which a real crystal may have lost at 300 K. Another order, even of nearly the same energy, can halve or double a heavy mass.", "These masses can depend strongly on the U, and with the same U two codes differed by a quarter in one of our tests. Real carriers in such a crystal may hop as small polarons, which are left out.", "The remaining notes are on the crystal's structure and ground state.", "In our tests on five chlorides and bromides, the gap in r²SCAN with a U was up to 1.5 eV too narrow. We have tested no fluoride, whose gap may be several eV too narrow.", "r²SCAN+U can choose the wrong magnetic order, or give one to a crystal that really has none."], "caution": "Some of these results are doubtful; see the notes after them.", "structure": {"cell": {"a": 8.249}, "sites": [["Mn", "4a", 0, 0, 0], ["Zr", "4b", 0.5, 0.5, 0.5], ["F", "24e", 0.2559, 0, 0]], "relaxed_in": "r²SCAN+U (U = 1.7 eV on Mn)", "starting_structure": "a calculated one from the Materials Project"}, "values": {"electron_mass_mₑ": 11, "electron_density_of_states_mass_mₑ": 14, "effective_density_of_conduction_states_at_300_K_per_cm3": 1.3e+21, "distance_to_the_next_conduction_band_of_its_spin_eV": 0.0, "hole_mass_mₑ": 33, "hole_density_of_states_mass_mₑ": 25, "effective_density_of_valence_states_at_300_K_per_cm3": 3.1e+21, "distance_to_the_next_valence_band_of_its_spin_eV": 0.0}, "ground_state": {"method": "r²SCAN+U", "program": "dft", "energy_above_hull_meV_per_atom": 17, "magnetic_order": "antiferromagnetic"}, "notes_on_the_results": {"notes": ["The magnetic cell is twice as large as the crystal's primitive cell. That folds the bands, so the next band can be the same one, brought from another wavevector.", "The remaining notes are on the crystal's structure and ground state.", "The crystal lies 17 meV per atom above another structure of this formula, one from our own calculations in space group C2/m."], "on_the_method": {"known_error": "We have no test on magnets or on bands as narrow as its electrons' and holes', whose masses depend strongly on the functional and the U, and whose real carriers often hop as small polarons."}}, "run_times": {"this_property": ["r²SCAN+U single point with band energies, 5 runs (16 atoms, 256 k-points, spin-polarised): from 15 s (bands at 28 k-points) to 54 s (bands at 320 k-points) on 16 vCPUs (AMD EPYC), summing to 2.7 min.", "BoltzTraP2, band interpolation and Boltzmann transport (16 atoms, 16 bands, 165 irreducible k-points): 7 s on 4 vCPUs (AMD EPYC).", "Together these used 44 vCPU-minutes."]}}